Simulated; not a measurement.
{"formula": "Ca3La2Ge4", "space_group": "P2_1/c", "property": "electric field gradients and quadrupole couplings", "method": {"name": "r²SCAN", "program": "dft", "known_error": "In our tests on 74 crystals, 83 quadrupole couplings of various elements lay typically 10% from the measured ones, and within 25% four times in five, though small ones can be far off."}, "notes": ["The gradients are for atoms at rest. Vzz is the tensor's principal value of largest size. A coupling is the size of eQVzz/h, for the isotope's tabulated quadrupole moment Q (Stone, IAEA, INDC(NDS)-0833, 2021). A site's number counts its element's sites in the structure's order."], "caution": "The crystal's structure or ground state is in some doubt; see the notes after the results.", "structure": {"cell": {"a": 8.068, "b": 8.073, "c": 7.651, "beta": 105.7}, "sites": [["Ca", "2a", 0, 0, 0], ["Ca", "4e", 0.2564, 0.1778, 0.7484], ["La", "4e", 0.3001, 0.6876, 0.9137], ["Ge", "4e", 0.0096, 0.6144, 0.1198], ["Ge", "4e", 0.422, 0.0276, 0.1265]], "relaxed_in": "r²SCAN", "starting_structure": "a calculated one from the Alexandria database"}, "values": {"sites": {"Ca1": {"Vzz_1e21_V_per_m2": -1.57, "asymmetry": 0.35, "isotope": "43Ca", "quadrupole_coupling_size_MHz": 1.54, "highest_NQR_line_MHz": 0.327}, "Ca2": {"Vzz_1e21_V_per_m2": -0.89, "asymmetry": 0.78, "isotope": "43Ca", "quadrupole_coupling_size_MHz": 0.873, "highest_NQR_line_MHz": 0.175}, "La": {"Vzz_1e21_V_per_m2": 10.6, "asymmetry": 0.29, "Vzz_axis": "towards a neighbouring Ge", "isotope": "139La", "quadrupole_coupling_size_MHz": 52.7, "highest_NQR_line_MHz": 11.2}, "Ge1": {"Vzz_1e21_V_per_m2": 11.4, "asymmetry": 0.11, "isotope": "73Ge", "quadrupole_coupling_size_MHz": 53.9, "highest_NQR_line_MHz": 8.97}, "Ge2": {"Vzz_1e21_V_per_m2": 11.7, "asymmetry": 0.55, "isotope": "73Ge", "quadrupole_coupling_size_MHz": 55.3, "highest_NQR_line_MHz": 8.98}}}, "ground_state": {"method": "r²SCAN", "program": "dft", "energy_above_hull_meV_per_atom": 0, "magnetic_order": "none"}, "notes_on_the_results": {"notes": ["The remaining notes are on the crystal's structure and ground state.", "In r²SCAN, a gap as narrow as this crystal's is often half the real one, or less."]}, "run_times": {"this_property": ["r²SCAN single point with electric field gradients (18 atoms, 90 k-points): 23 s on 16 vCPUs (AMD EPYC)."]}}